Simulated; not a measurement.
{"material": "MoSTe on GaSe", "family": "stacked monolayers of unlike semiconductors", "design": {"first": "GaSe", "second": "MoSTe"}, "what": "The band offsets of one monolayer on another. The barrier for an electron is the second sheet's conduction edge less the first's, and for a hole the first's valence edge less the second's. Where a sheet's two faces are of different elements, the one named last faces the other sheet. A polar sheet's free structure may be given either way up. No sheet's stability was tested. Structures are Cartesian, in Å.", "method": "Each free sheet is relaxed in r²SCAN+rVV10 within its structure type, after a rough relaxation in PBEsol. Its band edges against the vacuum are HSE06's, with r²SCAN's shift by spin–orbit coupling. A slightly strained common cell, relaxed in r²SCAN+rVV10, adds the dipole that joining makes. It stands for a twisted or incommensurate stack, on which the spacing and binding depend. The sheets' mixing of states and screening of each other are left out, as are excitons, and an alloy is one ordered cell. All is in VASP, without spin polarisation.", "check_against_measurements": {"summary": "No barrier for electrons was scored against a measurement in this family. Five between dichalcogenides of Mo, W or Pt were missed by 0.07 eV on average (Baranowski 2017, Li 2021, Catanzaro 2023, Zhao 2024, Zhang 2025). The one that was found for another sheet, from MoS₂ into BN, is converted from two measurements for holes that disagree (Xing 2020, Huberich 2026), and the calculation is 1.3 eV under their mean. The barrier for holes failed its check, mostly through doubtful measurements that it missed by up to 2.8 eV, as from WSe₂ into SnS₂ (Zribi 2019). It was 0.4 to 0.5 eV too small into BN from three dichalcogenides (Ulstrup 2019, Sushko 2020, Magorrian 2022), and 0.4 too large from MoSe₂ into PbI₂ (Xiao 2020). From WS₂ into GaS it is 0.97 eV, against 0.58 for stoichiometric GaS and 0.92 for a sulphur-poor film (Lu 2021). The least change below is a guess from those misses. No binding energy was checked.", "properties": {"barrier for electrons": {"bar": "unchecked", "least_change_taken_as_resolved": "0.6 eV"}}, "failed": {"barrier for holes": "an error in a change of 1.12 eV, against a bar of 0.35 and 1.07 for predicting no change, mostly through three doubtful measurements among nine"}}, "caution": "Some of these results are doubtful; see the notes after them.", "first": {"name": "GaSe", "formula": "GaSe", "structure_type": "like GaSe, with pairs of bonded cations", "edges_against_the_facing_vacuum_eV": {"r2SCAN": {"valence": -6.069, "conduction": -3.491}, "HSE06": {"valence": -6.356, "conduction": -3.353}, "HSE06_with_spin_orbit_shift": {"valence": -6.333, "conduction": -3.35}}, "edges_in_this_cell's_zone": ["0.28 Å⁻¹ from Γ", "Γ"], "gap_eV": 2.983, "least_direct_gap_eV": 3.05, "vacuum_rise_from_far_to_facing_side_eV": 0.0, "before_relaxing": {"symbols": ["Se", "Ga", "Ga", "Se"], "cell": [[3.7268, 0.0, 0.0], [-1.8634, 3.227503, 0.0], [0.0, 0.0, 18.655148]], "positions": [[0.0, 2.151669, 7.0], [0.0, 0.0, 8.107574], [0.0, 0.0, 10.547574], [0.0, 2.151669, 11.655148]]}, "relaxed": {"symbols": ["Se", "Ga", "Ga", "Se"], "cell": [[3.751026, 0.0, 0.0], [-1.875513, 3.248484, 0.0], [0.0, 0.0, 18.760122]], "positions": [[-0.0, 2.165656, 7.0], [-0.0, 0.0, 8.164081], [-0.0, 0.0, 10.596041], [-0.0, 2.165656, 11.760122]]}}, "second": {"name": "MoSTe", "formula": "MoTeS", "structure_type": "trigonal prisms, like MoS₂", "edges_against_the_facing_vacuum_eV": {"r2SCAN": {"valence": -4.525, "conduction": -3.407}, "HSE06": {"valence": -4.752, "conduction": -3.243}, "HSE06_with_spin_orbit_shift": {"valence": -4.738, "conduction": -3.248}}, "edges_in_this_cell's_zone": ["0.06 Å⁻¹ from Γ", "K"], "gap_eV": 1.49, "least_direct_gap_eV": 1.747, "vacuum_rise_from_far_to_facing_side_eV": -1.564, "before_relaxing": {"symbols": ["S", "Mo", "Te"], "cell": [[3.1571, 0.0, 0.0], [-1.57855, 2.734129, 0.0], [0.0, 0.0, 17.622371]], "positions": [[-0.0, 1.822753, 7.0], [0.0, 0.0, 8.576602], [-0.0, 1.822753, 10.622371]]}, "relaxed": {"symbols": ["S", "Mo", "Te"], "cell": [[3.353592, 0.0, 0.0], [-1.676796, 2.904296, 0.0], [0.0, 0.0, 17.358721]], "positions": [[-0.0, 1.936197, 7.0], [-0.0, 0.0, 8.468787], [-0.0, 1.936197, 10.358721]]}}, "alignment": "type II, with electrons in GaSe and holes in MoSTe, 1.44 eV apart", "barriers_from_first_into_second_eV": {"electron": 0.047, "hole": -1.54}, "stack": {"principal_strains": [[0.0163, 0.0163], [-0.0155, -0.0155]], "spacing_A": 3.706, "rigid_binding_meV_per_A2": 14.67, "rise_of_second_sheet_by_the_dipole_eV": -0.055, "before_relaxing": {"symbols": ["Se", "Ga", "Ga", "Se", "Se", "Ga", "Ga", "Se", "Se", "Ga", "Ga", "Se", "S", "Mo", "Te", "S", "Mo", "Te", "S", "Mo", "Te", "S", "Mo", "Te"], "cell": [[6.602913, 0.0, 0.0], [-3.301456, 5.71829, 0.0], [0.0, 0.0, 25.547843]], "positions": [[2.200971, 3.812193, 7.0], [-0.0, 3.812193, 8.164081], [-0.0, 3.812193, 10.596041], [2.200971, 3.812193, 11.760122], [2.200971, 0.0, 7.0], [0.0, 0.0, 8.164081], [0.0, 0.0, 10.596041], [2.200971, 0.0, 11.760122], [-1.100485, 1.906097, 7.0], [3.301456, 1.906097, 8.164081], [3.301456, 1.906097, 10.596041], [-1.100485, 1.906097, 11.760122], [0.31, 2.076097, 18.547843], [-1.340728, 3.029145, 17.079056], [0.31, 2.076097, 15.189122], [3.611456, 2.076097, 18.547843], [1.960728, 3.029145, 17.079056], [3.611456, 2.076097, 15.189122], [-1.340729, 4.935242, 18.547843], [0.31, 0.17, 17.079056], [-1.340729, 4.935242, 15.189122], [1.960728, 4.935242, 18.547843], [3.611456, 0.17, 17.079056], [1.960728, 4.935242, 15.189122]]}, "relaxed": {"symbols": ["Se", "Ga", "Ga", "Se", "Se", "Ga", "Ga", "Se", "Se", "Ga", "Ga", "Se", "S", "Mo", "Te", "S", "Mo", "Te", "S", "Mo", "Te", "S", "Mo", "Te"], "cell": [[6.602913, 0.0, 0.0], [-3.301456, 5.71829, 0.0], [0.0, 0.0, 25.81238]], "positions": [[2.200933, 3.812575, 7.0005], [0.000329, 3.81186, 8.136942], [0.00102, 3.810199, 10.57383], [2.203459, 3.803133, 11.711685], [2.200805, -9e-05, 7.001752], [-0.000748, -0.000242, 8.137214], [-0.001892, 0.000629, 10.575187], [2.205993, 0.008617, 11.703407], [-1.099306, 1.906044, 7.0], [3.303266, 1.906961, 8.135834], [3.304001, 1.90807, 10.566923], [-1.106731, 1.907114, 11.714744], [0.312838, 2.077579, 18.812115], [-1.340836, 3.023353, 17.32727], [0.316273, 2.076171, 15.412994], [3.609783, 2.07649, 18.811888], [1.962035, 3.031608, 17.325142], [3.608331, 2.075111, 15.408704], [-1.341424, 4.932299, 18.81238], [0.309908, 0.17142, 17.329728], [-1.344371, 4.926434, 15.423244], [1.959442, 4.936439, 18.812083], [3.608854, 0.171412, 17.328258], [1.95823, 4.943618, 15.417153]]}}, "notes_on_the_results": {"warnings": ["One barrier is too near zero for this method to settle the type of alignment."]}, "run_times": ["r²SCAN+rVV10 relaxation of a free sheet in VASP, on 9×9 k-points (4 atoms): 320 s on 16 vCPUs (AMD EPYC).", "r²SCAN and HSE06 bands of a free sheet in VASP, on 12×12 k-points (4 atoms): 232 s on 16 vCPUs (AMD EPYC).", "r²SCAN bands of a free sheet with spin–orbit coupling in VASP, on 24×24 k-points (4 atoms): 278 s on 16 vCPUs (AMD EPYC).", "r²SCAN+rVV10 relaxation of a free sheet in VASP, on 10×10 k-points (3 atoms): 472 s on 16 vCPUs (Intel Xeon).", "r²SCAN and HSE06 bands of a free sheet in VASP, on 18×18 k-points (3 atoms): 262 s on 16 vCPUs (Intel Xeon).", "r²SCAN bands of a free sheet with spin–orbit coupling in VASP, on 36×36 k-points (3 atoms): 470 s on 16 vCPUs (Intel Xeon).", "r²SCAN+rVV10 search for the stack's spacing in VASP, on 4×4 k-points (24 atoms): 475 s on 16 vCPUs (AMD EPYC).", "r²SCAN+rVV10 relaxation of the stack in VASP, on 4×4 k-points (24 atoms): 1,015 s on 16 vCPUs (AMD EPYC).", "r²SCAN+rVV10 energy and dipole of the stack in VASP, on 4×4 k-points (24 atoms): 370 s on 16 vCPUs (Intel Xeon).", "r²SCAN+rVV10 energy and dipole of the stack's lower sheet in VASP, on 4×4 k-points (12 atoms): 391 s on 16 vCPUs (AMD EPYC).", "r²SCAN+rVV10 energy and dipole of the stack's upper sheet in VASP, on 4×4 k-points (12 atoms): 250 s on 16 vCPUs (AMD EPYC)."]}